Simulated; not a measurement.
{"formula": "ScInTe3", "space_group": "Cmc2_1", "property": "dielectric response", "method": {"name": "r²SCAN perturbation theory for the field, and r²SCAN+rVV10 finite displacements for the vibrations, at 0 K", "program": "dft", "known_error": "In our tests against measurements, in r²SCAN, electronic permittivities over 5, in transition metals' compounds, were typically 16% too high (12 crystals), and static ones under 20 in those compounds were 13% off (10, mostly measured at room temperature)."}, "notes": ["In our tests on crystals that have gaps under 1.5 eV and no Pb or Bi, the electronic permittivity was up to 40% off.", "The indices and the reflectance, at normal incidence, hold well below the gap and above the vibrations, and the polarisability is by Clausius and Mossotti's relation. A single permittivity is a mean over directions, and the single index and the reflectance follow from the mean electronic permittivity. The principal indices are listed lowest first, and the birefringence is their spread.", "Tensors have x along a and y in the plane of a and b, and a Born tensor is that of the atom at its site's listed position, with a row for each direction of the field. An element's sites are numbered in the structure's order.", "The listed frequencies are harmonic, at Γ and transverse, with each degenerate set given once. Stability away from Γ wasn't calculated.", "The static permittivity is for a cell that keeps its shape, so it leaves out any part from a piezoelectric strain.", "The values leave out spin–orbit coupling.", "The remaining notes are on the crystal's structure and ground state.", "Without spin–orbit coupling, a narrow gap in r²SCAN+rVV10 of a compound of Sb, Te, Hg or Tl can be too wide as well as too narrow.", "With spin–orbit coupling a gap in r²SCAN+rVV10 is usually too narrow, so it needn't be nearer the real one than the gap without."], "structure": {"cell": {"a": 4.281, "b": 21.829, "c": 7.065}, "sites": [["Sc", "4a", 0, 0.1675, 0], ["In", "4a", 0, 0.3808, 0.0805], ["Te", "4a", 0, 0.0582, 0.7543], ["Te", "4a", 0, 0.2683, 0.2817], ["Te", "4a", 0, 0.3965, 0.6951]], "relaxed_in": "r²SCAN+rVV10", "starting_structure": "a calculated one from the Alexandria database"}, "values": {"static_permittivity": 15.0, "electronic_permittivity": 9.65, "ionic_permittivity": 5.32, "refractive_index": 3.11, "principal_refractive_indices": [2.746, 3.181, 3.362], "birefringence": 0.615, "reflectance_below_the_gap": 0.263, "electronic_polarisability_Å3_per_formula_unit": 29.3, "static_permittivity_tensor": [[17.4, 0, 0], [0, 9.32, 0], [0, 0, 18.2]], "electronic_permittivity_tensor": [[10.1, 0, 0], [0, 7.54, 0], [0, 0, 11.3]], "born_charges_e": [{"site": "Sc", "mean": 3.75, "tensor": [[4.59, 0, 0], [0, 2.48, 0.73], [0, -0.28, 4.18]]}, {"site": "In", "mean": 2.57, "tensor": [[2.76, 0, 0], [0, 1.61, 0], [0, 0.2, 3.34]]}, {"site": "Te1", "mean": -1.82, "tensor": [[-2.51, 0, 0], [0, -0.84, -0.18], [0, -0.12, -2.12]]}, {"site": "Te2", "mean": -2.32, "tensor": [[-2.21, 0, 0], [0, -2.15, -0.44], [0, -0.76, -2.59]]}, {"site": "Te3", "mean": -2.18, "tensor": [[-2.64, 0, 0], [0, -1.1, -0.48], [0, -1.02, -2.81]]}], "infrared_active_frequencies_cm-1": [37, 37, 47, 56, 61, 78, 81, 86, 101, 119, 122, 127, 154, 154, 154, 175, 177, 184, 197, 213, 225, 234], "permittivity_that_each_adds": [0.07, 0.0, 0.1, 0.03, 0.01, 0.02, 0.07, 0.03, 0.03, 0.27, 0.03, 0.01, 0.01, 0.3, 0.49, 1.81, 1.47, 0.02, 0.04, 0.19, 0.23, 0.1], "other_optical_frequencies_cm-1": [33, 48, 86, 154, 173], "highest_polar_longitudinal_frequency_cm-1": 241}, "ground_state": {"method": "r²SCAN+rVV10", "program": "dft", "energy_above_hull_meV_per_atom": 14, "magnetic_order": "none"}, "notes_on_the_results": {"notes": ["Light that passes straight through the layers has indices of 3.181 and 3.362, which differ by 0.181.", "Of the 5.32 that the ions add to the mean permittivity, 1.81 comes from the vibration at 175 cm⁻¹ (kinetic energy 84% Sc and 16% Te), 1.47 from that at 177 cm⁻¹ (38% Te, 36% Sc and 26% In) and 0.49 from that at 154 cm⁻¹ (52% Te and 48% In). The lowest vibration that adds 0.1 or more is at 47 cm⁻¹ (62% Te and 31% In), and adds 0.10. The polar vibrations' mean frequency, weighted by what each adds and taken over inverse squares, is 145 cm⁻¹. That leaves out those under 47 cm⁻¹, which together add only 0.07.", "The lowest optical vibration's kinetic energy is 55% Te and 43% In, and the highest one's 80% Sc and 15% Te."]}, "run_times": {"this_property": ["r²SCAN+rVV10 finite-difference Γ-point phonons with their ground state (10 atoms, 60 k-points): 5.1 min on 16 vCPUs (AMD EPYC).", "r²SCAN DFPT permittivity and Born charges with their ground state (10 atoms, 60 k-points, 512-point k-mesh for the field's response in a reduced basis): 5.0 min on 16 vCPUs (AMD EPYC 7R43).", "Together these used 2.7 vCPU-hours."]}}